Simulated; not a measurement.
{"formula": "MnAgZn2", "space_group": "P4/mmm", "property": "electric field gradients and quadrupole couplings", "method": {"name": "r²SCAN", "program": "dft", "known_error": "In our tests on 74 crystals, none a known magnet or with a U, 83 quadrupole couplings lay typically 10% from the measured ones, but small ones can be far off, and in four salts with nearly degenerate d orbitals Fe's Mössbauer splittings were mostly 1.6 to 3 times too large."}, "notes": ["The gradients are for atoms at rest. Vzz is the tensor's principal value of largest size. A coupling is the size of eQVzz/h, for the isotope's tabulated quadrupole moment Q (Stone, IAEA, INDC(NDS)-0833, 2021).", "The gradients are those of the magnetic state, whose order, uneven filling of the orbitals or slight distortion can give a site a gradient or an asymmetry that the structure's symmetry forbids. Where it makes a site's atoms differ, the largest is given. An NQR line leaves out the hyperfine field of that order, which would split it.", "The remaining notes are on the crystal's structure and ground state.", "r²SCAN can give a metal moments that are too large, or that the real one lacks, and can choose the wrong order."], "caution": "Some of these results are doubtful; see the notes after them.", "structure": {"cell": {"a": 2.85, "c": 7.378}, "sites": [["Mn", "1a", 0, 0, 0], ["Ag", "1b", 0, 0, 0.5], ["Zn", "2h", 0.5, 0.5, 0.2428]], "relaxed_in": "r²SCAN", "starting_structure": "a calculated one from the Alexandria database"}, "values": {"sites": {"Mn": {"Vzz_1e21_V_per_m2": -0.06, "asymmetry": 0.0, "Vzz_axis": "along c", "isotope": "55Mn", "quadrupole_coupling_size_MHz": 0.492, "highest_NQR_line_MHz": 0.148}, "Ag": {"Vzz_1e21_V_per_m2": 2.79, "asymmetry": 0.0}, "Zn": {"Vzz_1e21_V_per_m2": -0.92, "asymmetry": 0.0, "isotope": "67Zn", "quadrupole_coupling_size_MHz": 2.71, "highest_NQR_line_MHz": 0.814}}}, "ground_state": {"method": "r²SCAN", "program": "dft", "energy_above_hull_meV_per_atom": 25, "magnetic_order": "antiferromagnetic"}, "notes_on_the_results": {"notes": ["At Mn, a coarser mesh of k-points changes the gradient by 27%.", "By Löwdin's projections, Mn's d orbitals hold 5.74 electrons, and dxy + dx²−y² − (dxz + dyz)/2 − dz² is −0.09, with z along the axis of Vzz. These counts move charge from anions to cations, so they compare only between sites with like neighbours, and to about 0.03 electron. A positive imbalance makes Vzz more positive, but uneven p orbitals, which aren't counted, often outweigh it.", "At Ag and Zn, a coarser mesh of k-points may change the gradient by up to a quarter, or by 0.04 × 10²¹ V/m² where it is small."]}, "run_times": {"this_property": ["r²SCAN single point with electric field gradients, 2 runs (8 atoms, spin-polarised): 23 s (1,452 k-points) and 41 s (3,200 k-points) on 16 vCPUs (Intel Xeon).", "r²SCAN single point (8 atoms, 2,312 k-points, spin-polarised): 64 s on 16 vCPUs (Intel Xeon).", "Together these used 34 vCPU-minutes."]}}